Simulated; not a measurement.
{"formula": "C18H22I2N2O7", "space_group": "C2", "property": "relaxed structure and formation energy", "method": {"name": "r²SCAN+rVV10", "program": "dft", "known_error": "On molecular and organic crystals with hydrogen in our tests, none with a Hubbard U, it put 14 formation energies 0.1 eV per atom below their measured enthalpies, and made volumes 5% too small, on average. Its competing phases and elements may have used any of our builds. Put on one zero, their energies agreed within 0.13 meV per atom in nine of ten, but about one magnetic run in fifty ended in another state."}, "notes": ["The values with spin–orbit coupling rest on a further run, with no atom moved. All the others leave it out.", "The hull is built from a list of measured and predicted phases of these elements, in the same method. Most of those were relaxed by a learned potential and then loosely by DFT, which in a few left the potential's cell as it was.", "The formation energy leaves out zero-point energy, which matters with so much hydrogen, and in our tests those of compounds rich in N–H bonds lay 0.06 to 0.19 eV per atom below their measured enthalpies.", "The cohesive energy is relative to free atoms, and not to free molecules.", "An organic compound can lie far above the hull and still keep, since its bonds change only over high barriers.", "The groups are judged by their atoms' distances, and leave out bonds to metals.", "A label such as C1 counts that element's sites, in the structure's order.", "The formation energy is relative to graphite, H₂ molecules, O₂ molecules, N₂ molecules and solid I₂.", "Our list of phases has no other structure of this formula, so none was compared.", "In a crystal of molecules, the gap in r²SCAN+rVV10 was typically 35 to 45% narrower than by G₀W₀ in our tests."], "structure": {"cell": {"a": 18.594, "b": 5.871, "c": 9.484, "beta": 91.02}, "sites": [["C", "4c", 0.0733, 0, 0.237], ["C", "4c", 0.094, 0.2197, 0.4616], ["C", "4c", 0.1115, 0.0339, 0.3768], ["C", "4c", 0.1197, 0.0461, 0.1076], ["C", "4c", 0.1254, 0.2455, 0.5946], ["C", "4c", 0.1562, 0.2779, 0.1196], ["C", "4c", 0.1628, 0.8792, 0.4278], ["C", "4c", 0.1778, 0.093, 0.6437], ["C", "4c", 0.197, 0.911, 0.5574], ["H", "4c", 0.0272, 0.1146, 0.2292], ["H", "4c", 0.0348, 0.5656, 0.0449], ["H", "4c", 0.0524, 0.8265, 0.2287], ["H", "4c", 0.0541, 0.3411, 0.4242], ["H", "4c", 0.0856, 0.0406, 0.0126], ["H", "4c", 0.1537, 0.7019, 0.1046], ["H", "4c", 0.1748, 0.7262, 0.3684], ["H", "4c", 0.2017, 0.8737, -0.0011], ["H", "4c", 0.2155, 0.8861, 0.1682], ["H", "4c", 0.2365, 0.7889, 0.5958], ["H", "4c", 0.2373, -0.0124, 0.8015], ["O", "2a", 0, 0.6677, 0], ["O", "4c", 0.1163, 0.4489, 0.1272], ["O", "4c", 0.2071, 0.1229, 0.7737], ["O", "4c", 0.224, 0.2782, 0.127], ["N", "4c", 0.1756, 0.8669, 0.0933], ["I", "4c", 0.0873, 0.4924, 0.7349]], "relaxed_in": "r²SCAN+rVV10", "before_relaxation": {"source": "a measured one from the Crystallography Open Database", "space_group": "C2", "cell": {"a": 18.789, "b": 5.908, "c": 9.624, "beta": 91.04}, "sites": [["C", "4c", 0.0755, 0, 0.2352], ["C", "4c", 0.0943, 0.2164, 0.459], ["C", "4c", 0.1126, 0.0331, 0.3747], ["C", "4c", 0.1221, 0.0452, 0.1087], ["C", "4c", 0.1246, 0.241, 0.5912], ["C", "4c", 0.1585, 0.2762, 0.12], ["C", "4c", 0.1631, 0.8791, 0.4262], ["C", "4c", 0.1762, 0.0889, 0.6403], ["C", "4c", 0.1961, 0.9095, 0.5552], ["H", "4c", 0.0345, 0.0998, 0.2301], ["H", "4c", 0.035, 0.5709, 0.05], ["H", "4c", 0.058, 0.8457, 0.2298], ["H", "4c", 0.0616, 0.3228, 0.4263], ["H", "4c", 0.0918, 0.0435, 0.0247], ["H", "4c", 0.157, 0.7311, 0.0892], ["H", "4c", 0.1749, 0.7538, 0.3729], ["H", "4c", 0.203, 0.8915, 0.0198], ["H", "4c", 0.2065, 0.8692, 0.1702], ["H", "4c", 0.2315, 0.8099, 0.585], ["H", "4c", 0.2343, 0.0182, 0.7865], ["O", "2a", 0, 0.6631, 0], ["O", "4c", 0.1191, 0.4466, 0.124], ["O", "4c", 0.2052, 0.1188, 0.7703], ["O", "4c", 0.2258, 0.2771, 0.1272], ["N", "4c", 0.1778, 0.8661, 0.0956], ["I", "4c", 0.0871, 0.4875, 0.728]]}}, "values": {"formation_energy_eV_per_atom": -0.359, "energy_above_hull_meV_per_atom": 198, "cohesive_energy_eV_per_atom": 4.72, "band_gap_eV": 3.84, "gap_is_direct": false, "least_direct_gap_eV": 3.93, "density_g_per_cm3": 2.03, "volume_Å3_per_atom": 10.15, "magnetic_order": "none", "formation_energy_with_spin_orbit_eV_per_atom": -0.359, "band_gap_with_spin_orbit_eV": 3.82, "least_direct_gap_with_spin_orbit_eV": 3.91, "covalent_groups_of_non_metals_per_formula_unit": {"C9H10INO3": 2, "H2O": 1}, "dimensions_of_bonding": 0, "is_polar": true, "nearest_neighbours_Å": {"H–O": 0.97, "H–N": 1.02, "C–H": 1.08, "C–O": 1.25, "C–C": 1.39, "C–I": 2.1}, "neighbours": {"C1": "2 H at 1.09 Å (107° apart) and 2 C at 1.51 and 1.54 Å (C–C–C 115°)", "C2, C7 and C9": "1 H at 1.08 to 1.09 Å and 2 C at 1.39 to 1.40 Å (C–C–C 120 to 121°)", "C3": "3 C (2 at 1.40 and 1 at 1.51 Å)", "C4": "1 H at 1.09 Å, 1 N at 1.49 Å and 2 C at 1.52 and 1.54 Å", "C5": "2 C at 1.39 and 1.40 Å (121° apart) and 1 I at 2.10 Å", "C6": "2 O at 1.25 and 1.26 Å (126° apart) and 1 C at 1.52 Å", "C8": "1 O at 1.35 Å and 2 C at 1.40 Å", "H1, H3, H4, H5, H7 and H10": "1 C at 1.08 to 1.09 Å", "H2": "1 O at 0.97 Å, facing 1 O at 1.82 Å (O–H···O 163°)", "H6": "1 N at 1.06 Å, facing 1 O at 1.66 Å (N–H···O 177°)", "H8": "1 N at 1.03 Å, facing 1 O at 1.93 Å (N–H···O 152°)", "H9": "1 N at 1.02 Å, facing 1 O at 2.18 Å (N–H···O 124°)", "H11": "1 O at 1.00 Å, facing 1 O at 1.57 Å (O–H···O 169°)", "O1": "2 H at 0.97 Å (104° apart)", "O2 and O4": "1 C at 1.25 to 1.26 Å", "O3": "1 H at 1.00 Å and 1 C at 1.35 Å", "N": "3 H (1 at 1.02, 1 at 1.03 and 1 at 1.06 Å) and 1 C at 1.49 Å", "I": "1 C at 2.10 Å"}, "lowest_mixture_of_other_formulas": [{"formula": "H2O", "space_group": "R-3", "share_of_atoms": 0.412, "formation_energy_eV_per_atom": -1.067, "structure_is_from": "the Materials Project"}, {"formula": "C", "share_of_atoms": 0.353}, {"formula": "NH4I", "space_group": "P4/nmm", "share_of_atoms": 0.235, "formation_energy_eV_per_atom": -0.499, "structure_is_from": "the Materials Project"}], "energy_above_that_mixture_meV_per_atom": 198}, "measured": ["Measured at 109 K: a = 18.789 Å, b = 5.908 Å, c = 9.624 Å and β = 91.04° (Acta Crystallographica E, 2007; COD 2212948). The relaxed volume is 3.1% smaller. In the measured cell, the relaxed fractional coordinates put every atom but H within 0.07 Å of its measured place, and every H within 0.25 Å. A measured place of H is often rough, above all where it was found with X-rays, which hardly see H and put it too near the atom that it is bonded to."], "notes_on_the_results": {"notes": ["DFT reaches this structure both by itself and after a learned potential has taken the relaxation's first steps. No distortion of lower symmetry was looked for, except any that an order of spins or orbitals brings, so the crystal may be unstable against one.", "The strongest bonds, judged by their lengths, form separate C₉H₁₀O₃NI and H₂O groups, and the shortest contact between those is H–O at 1.57 Å. That joins two of one kind of part, and not parts of different kinds. Between atoms other than H it is O–O at 2.56 Å.", "No moments survive from a start with parallel spins.", "The band gap is indirect, from the zone-boundary point k = (0.5, 0.5, 0) to Γ. The least direct gap lies at a point near k = (0.83, 0.33, 0.44). Here k is in the reciprocal axes of the conventional cell."]}, "run_times": {"relaxation_and_ground_state": ["The learned potential PET-MAD, first guess at the structure, which DFT may not use (51 atoms): 34 s on 4 vCPUs (AMD EPYC).", "r²SCAN+rVV10 single point, 3 runs (51 atoms): from 8 s (15 k-points) to 18 s (24 k-points, spin-polarised) on 16 vCPUs (AMD EPYC), summing to 43 s.", "r²SCAN+rVV10 relaxation, 4 runs (51 atoms): from 10 s (15 k-points, 3 steps) to 38 s (24 k-points, 13 steps) on 16 vCPUs (AMD EPYC), summing to 90 s.", "r²SCAN+rVV10 single point with band energies, 3 runs (51 atoms, 24 k-points): from 12 s (bands at 15 k-points) to 27 s (bands at 63 k-points) on 16 vCPUs (AMD EPYC), summing to 58 s.", "r²SCAN+rVV10+SOC single point with band energies (51 atoms, 15 k-points, bands at 13 k-points): 26 s on 16 vCPUs (AMD EPYC).", "Together these used 60 vCPU-minutes."]}}